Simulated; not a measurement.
{"formula": "Sr4AuIn", "space_group": "Pnma", "property": "relaxed structure and formation energy", "method": {"name": "r²SCAN", "program": "dft", "known_error": "On alloys and other crystals with few anions or none in our tests, it missed measured formation enthalpies by 0.05 eV per atom and volumes by 1.5% on average. Its competing phases and elements may have used any of our builds. Put on one zero, their energies agreed within 0.13 meV per atom in nine of ten, but about one magnetic run in fifty ended in another state."}, "notes": ["A learned potential took the relaxation's first steps, and DFT finished it. No distortion of lower symmetry was looked for, except any that an order of spins or orbitals brings, so the crystal may be unstable against one.", "The values with spin–orbit coupling rest on a further run, with no atom moved and the spins started along c. All the others leave it out.", "The hull is built from a list of measured and predicted phases of these elements, in the same method. Most of those were relaxed by a learned potential and then loosely by DFT, which in a few left the potential's cell as it was.", "In our tests the cohesive energies of 22 transition metals missed by 0.4 eV per atom on average, and a compound carries its elements' errors in proportion.", "The states at the Fermi level are averaged over about 0.1 eV.", "A label such as Sr1 counts that element's sites, in the structure's order.", "The formation energy is relative to fcc Sr (ferromagnetic in r²SCAN, unlike the real metal; the moments lower that metal by about 8 meV per Sr atom), fcc Au and tetragonal In.", "Our list of phases has no other structure of this formula, so none was compared."], "caution": "Some of these results are doubtful; see the notes after them.", "values": {"formation_energy_eV_per_atom": -0.463, "energy_above_hull_meV_per_atom": 61, "cohesive_energy_eV_per_atom": 2.63, "band_gap_eV": 0.0, "states_at_fermi_level_per_eV_per_atom": 0.67, "unenhanced_sommerfeld_coefficient_mJ_per_K2_per_mol_of_atoms": 1.58, "density_g_per_cm3": 4.85, "volume_Å3_per_atom": 37.82, "magnetic_order": "ferromagnetic", "kind_of_order_is_decided_in_this_method": false, "net_moment_μB_per_formula_unit": 0.58, "formation_energy_with_spin_orbit_eV_per_atom": -0.469, "band_gap_with_spin_orbit_eV": 0.0, "states_at_fermi_level_with_spin_orbit_per_eV_per_atom": 0.71, "dimensions_of_bonding": 3, "is_polar": false, "nearest_neighbours_Å": {"Sr–Au": 3.23, "Sr–In": 3.53}, "neighbours": {"Sr1": "3 Au (1 at 3.31 and 2 at 3.32 Å), 1 In at 3.56 Å and 7 Sr at 3.71 to 4.06 Å", "Sr2": "4 In (2 at 3.53 and 2 at 3.60 Å) and 6 Sr (2 at 3.93, 2 at 4.06 and 2 at 4.24 Å)", "Sr3": "3 Au (2 at 3.34 and 1 at 3.67 Å), 2 In at 3.72 Å and 6 Sr (2 at 3.95, 2 at 4.01 and 2 at 4.15 Å)", "Sr4": "2 Au at 3.23 Å (87° apart), 2 In at 3.61 and 3.87 Å and 10 Sr at 3.71 to 4.47 Å", "Au": "8 Sr at 3.23 to 3.67 Å", "In": "9 Sr at 3.53 to 3.87 Å"}, "lowest_mixture_of_other_formulas": [{"formula": "Sr5Au2In", "space_group": "I4/mcm", "share_of_atoms": 0.548, "formation_energy_eV_per_atom": -0.613, "structure_is_from": "Alexandria"}, {"formula": "Sr28In11", "space_group": "Imm2", "share_of_atoms": 0.348, "formation_energy_eV_per_atom": -0.388, "structure_is_from": "the Materials Project"}, {"formula": "Sr5Au2", "space_group": "C2/c", "share_of_atoms": 0.104, "formation_energy_eV_per_atom": -0.513, "structure_is_by_analogy": true}], "energy_above_that_mixture_meV_per_atom": 61}, "structure": {"cell": {"a": 9.309, "b": 4.466, "c": 21.834}, "sites": [["Sr", "4c", 0.0153, 0.25, 0.0705], ["Sr", "4c", 0.0073, 0.25, 0.7745], ["Sr", "4c", 0.1358, 0.25, 0.5555], ["Sr", "4c", 0.1558, 0.25, 0.3563], ["Au", "4c", 0.2423, 0.25, 0.9541], ["In", "4c", 0.2823, 0.25, 0.1874]], "relaxed_in": "r²SCAN", "before_relaxation": {"source": "a calculated one from the Alexandria database", "space_group": "Pnma", "cell": {"a": 9.383, "b": 4.485, "c": 21.753}, "sites": [["Sr", "4c", 0.0114, 0.25, 0.0707], ["Sr", "4c", 0.0174, 0.25, 0.7758], ["Sr", "4c", 0.139, 0.25, 0.5552], ["Sr", "4c", 0.1479, 0.25, 0.3546], ["Au", "4c", 0.244, 0.25, 0.9532], ["In", "4c", 0.2743, 0.25, 0.1878]]}}, "notes_on_the_results": {"notes": ["The magnetic order is undecided, since a rougher run with opposed spins, which are slight within the atomic spheres, ended near or below parallel spins and wasn't followed up. DFT often gives a metal weak moments that the real one lacks, so this one's may not be real."]}, "run_times": {"relaxation_and_ground_state": ["The learned potential PET-MAD, first guess at the structure, which DFT may not use (24 atoms): 16 s on 4 vCPUs (AMD EPYC).", "r²SCAN single point, 2 runs (24 atoms): 28 s (36 k-points, light settings) and 94 s (12 k-points, spin-polarised) on 4 vCPUs.", "r²SCAN single point, 7 runs (spin-polarised, light settings): from 43 s (24 atoms, 36 k-points) to 6.2 min (48 atoms, 18 k-points) on 16 vCPUs, summing to 18 min.", "r²SCAN relaxation, 5 runs (24 atoms): from 47 s (108 k-points, 4 steps) to 6.7 min (108 k-points, spin-polarised, 5 steps) on 16 vCPUs (Intel Xeon), summing to 15 min.", "r²SCAN single point with band energies (24 atoms, 108 k-points, bands at 120 k-points, spin-polarised): 3.5 min on 16 vCPUs (Intel Xeon).", "r²SCAN single point with density of states (24 atoms, 24 k-points, 192-point k-mesh for the density of states, spin-polarised): 2.2 min on 16 vCPUs (Intel Xeon).", "r²SCAN+SOC single point with density of states (24 atoms, 24 k-points, 192-point k-mesh for the density of states): 5.5 min on 16 vCPUs (Intel Xeon).", "Together these used 12 vCPU-hours."]}}